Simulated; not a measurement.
{"formula": "MnFeZn", "space_group": "I4mm", "property": "relaxed structure and formation energy", "method": {"name": "r²SCAN", "program": "dft", "known_error": "On magnetic metals in our tests, it missed measured formation enthalpies by 0.08 eV per atom and volumes by 2% on average. Its competing phases and elements may have used any of our builds. Put on one zero, their energies agreed within 0.13 meV per atom in nine of ten, but about one magnetic run in fifty ended in another state."}, "notes": ["A learned potential took the relaxation's first steps, and DFT finished it. No distortion of lower symmetry was looked for, except any that an order of spins or orbitals brings, so the crystal may be unstable against one.", "The hull is built from a list of measured and predicted phases of these elements, in the same method. Most of those were relaxed by a learned potential and then loosely by DFT, which in a few left the potential's cell as it was.", "In our tests the cohesive energies of 22 transition metals missed by 0.4 eV per atom on average, and a compound carries its elements' errors in proportion.", "The states at the Fermi level are averaged over about 0.1 eV.", "The formation energy is relative to antiferromagnetic δ-Mn (lower in r²SCAN than its usual form), ferromagnetic bcc Fe and hcp Zn.", "Our list of phases has no other structure of this formula, so none was compared.", "r²SCAN puts the magnetic metals Cr, Fe and Co too low in energy beside many of their compounds, so one that has been made can seem unstable, most of all where that element is among its competing phases. In our tests, the formation energies of CoSb, Co₂P, Zr₂Co, HfCo₂, FeGe, FeSi and Cr₃Si lay about 0.1 to 0.2 eV per atom above measured ones, but those of Pt's alloys with Cr or Fe (CrPt₃, FePt, FePt₃ and Fe₃Pt) lay about as far below.", "r²SCAN can give a metal moments that are too large, or that the real one lacks, and can choose the wrong order.", "r²SCAN's large moments on Mn made several metals' volumes over 5% too large in our tests."], "structure": {"cell": {"a": 2.602, "c": 11.803}, "sites": [["Mn", "2a", 0, 0, 0], ["Fe", "2a", 0, 0, 0.3354], ["Zn", "2a", 0, 0, 0.6722]], "relaxed_in": "r²SCAN", "before_relaxation": {"source": "a calculated one from the Alexandria database", "space_group": "I4mm", "cell": {"a": 2.589, "c": 10.869}, "sites": [["Mn", "2a", 0, 0, 0], ["Fe", "2a", 0, 0, 0.3507], ["Zn", "2a", 0, 0, 0.678]]}}, "values": {"formation_energy_eV_per_atom": 0.005, "energy_above_hull_meV_per_atom": 79, "cohesive_energy_eV_per_atom": 3.12, "band_gap_eV": 0.0, "states_at_fermi_level_per_eV_per_atom": 0.42, "unenhanced_sommerfeld_coefficient_mJ_per_K2_per_mol_of_atoms": 1.0, "density_g_per_cm3": 7.32, "volume_Å3_per_atom": 13.31, "magnetic_order": "ferromagnetic", "kind_of_order_is_decided_in_this_method": true, "net_moment_μB_per_formula_unit": 6.29, "dimensions_of_bonding": 3, "is_polar": true, "nearest_neighbours_Å": {"Fe–Fe": 2.6, "Mn–Mn": 2.6, "Zn–Zn": 2.6}, "neighbours": {"Mn": "4 Mn at 2.60 Å, 4 Fe at 2.68 Å and 4 Zn at 2.74 Å [cuboctahedron]", "Fe": "4 Fe at 2.60 Å, 4 Zn at 2.66 Å and 4 Mn at 2.68 Å [cuboctahedron]", "Zn": "4 Zn at 2.60 Å, 4 Fe at 2.66 Å and 4 Mn at 2.74 Å [cuboctahedron]"}, "lowest_mixture_of_other_formulas": [{"formula": "MnZn", "space_group": "Pm-3m", "share_of_atoms": 0.667, "formation_energy_eV_per_atom": -0.111, "structure_is_from": "the Materials Project"}, {"formula": "Fe", "share_of_atoms": 0.333}], "energy_above_that_mixture_meV_per_atom": 79}, "run_times": {"relaxation_and_ground_state": ["The learned potential PET-OMat, first guess at the structure, which DFT may not use (3 atoms): 7 s on 4 vCPUs (AMD EPYC).", "r²SCAN single point, 17 runs (spin-polarised): from 8 s (3 atoms, 1,024 k-points, light settings) to 36 s (12 atoms, 200 k-points, light settings) on 4 vCPUs (Intel Xeon), summing to 4.0 min.", "r²SCAN single point, 2 runs (spin-polarised): 11 s (6 atoms, 2,700 k-points) and 16 s (12 atoms, 288 k-points, light settings) on 16 vCPUs.", "r²SCAN relaxation, 2 runs (3 atoms, 1,125 k-points, spin-polarised): 19 s (2 steps) and 35 s (14 steps) on 4 vCPUs (Intel Xeon).", "r²SCAN relaxation, 7 runs (spin-polarised): from 8 s (6 atoms, 480 k-points, 2 steps) to 51 s (3 atoms, 5,400 k-points, 6 steps) on 16 vCPUs, summing to 2.1 min.", "r²SCAN single point with band energies (3 atoms, 5,400 k-points, bands at 460 k-points, spin-polarised): 19 s on 16 vCPUs (Intel Xeon).", "Together these used 66 vCPU-minutes."]}}